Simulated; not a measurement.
{"formula": "LaRu2As2", "space_group": "I4/mmm", "property": "dilute substitutional solute", "of": {"solute": "Ir"}, "method": {"name": "r²SCAN supercell, relaxed in a fixed cell and corrected for its strain", "program": "dft", "known_error": "In pure non-magnetic metals, plain r²SCAN missed 22 measured heats of solution by 0.13 eV on average and up to 0.5, 32 changes of volume by 0.6 Å³ and up to 3.8, with transition metals' the worst, and 18 bindings with a vacancy by 0.07 eV and up to 0.2, and all three heats at saturation were 0.3 to 0.7 eV too high; no compound was checked."}, "notes": ["One atom of Ir took the place of one of Ru or As or La in a supercell of 50 atoms that repeats every 9.3 Å, and the atoms were relaxed in the fixed cell. Each of three unlike sites was calculated."], "caution": "Some of these results are doubtful; see the notes after them.", "values": {"replaces": "Ru", "heat_of_solution_from_its_element_eV": 0.11, "chemical_potential_of_the_replaced_atom_for_that_heat_from_its_element_eV": 0.0, "heat_of_solution_at_saturation_eV": 0.42, "change_of_volume_Å3_per_solute_atom": 0.0}, "structure": {"cell": {"a": 4.175, "c": 10.941}, "sites": [["La", "2a", 0, 0, 0], ["Ru", "4d", 0, 0.5, 0.25], ["As", "4e", 0, 0, 0.362]], "relaxed_in": "r²SCAN", "starting_structure": "a calculated one from the Materials Project"}, "ground_state": {"method": "r²SCAN", "program": "dft", "energy_above_hull_meV_per_atom": 8, "magnetic_order": "none"}, "notes_on_the_results": {"notes": ["Its heat of solution on Ru is 0.11 eV, counted from fcc Ir (space group Fm-3m). That is for the growth of the host that favours the solute most, with a chemical potential, counted from the element at 0 K, of 0.00 eV for Ru, in equilibrium with elemental Ru. The heat would be 0.72 eV on As and 1.56 eV on La, in the growth that favours each. At saturation the heat on Ru is 0.42 eV, with chemical potentials, counted from the elements at 0 K, of −0.31 eV for Ir and 0.00 eV for Ru, in equilibrium with solid RuAs₂ from the Materials Project and solid IrAs₂ from the Materials Project. The higher the heat at saturation, the less dissolves.", "With the Ir on Ru, relaxing moves the nearest atoms: 4 As by 0.05 Å outwards on average. The Ir ends 0.03 Å off the site, and as nearest neighbours has 4 As at 2.47 Å and 4 Ru at 2.94 Å. By the cell's stress and the host's bulk modulus, each atom of Ir would hardly change the crystal's volume, by 0.0 Å³. The Ir has next to no moment.", "On As the Ir would change the volume by −0.8 Å³, ends 0.55 Å off the site, and has 1 As at 2.38 Å and 4 Ru at 2.68 Å. On La it would change the volume by −0.6 Å³, ends 1.60 Å off the site, and has 4 As at 2.47 to 2.70 Å, 1 La at 2.70 Å and 2 Ru at 2.91 Å.", "No site between the atoms was calculated. Each cell was relaxed again after the Ir had been pushed 0.3 Å off its place, so that no symmetry could hold it. That lowered the cell's energy by 1.97 eV for the lone Ir on La, and the results above are for that form. A lower form may still have been missed. Zero-point motion and the entropy of vibrations are left out."]}, "run_times": {"this_property": ["Choice of a supercell: 3 s on 16 vCPUs (AMD EPYC).", "r²SCAN single point, 14 runs: from 28 s (5 atoms, 1,680 k-points) to 11 min (50 atoms, 168 k-points, spin-polarised) on 16 vCPUs (Intel Xeon), summing to 60 min.", "r²SCAN relaxation in a fixed cell, 12 runs (50 atoms, 18 k-points): from 43 s (5 steps) to 14 min (spin-polarised, 19 steps) on 16 vCPUs, summing to 36 min.", "Together these used 26 vCPU-hours.", "Its runs, timed or not, include those on the perfect crystal, but not any shared ones behind its elements' energies and its competing phases."]}}